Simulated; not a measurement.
{"formula": "Ca4Al6WO16", "space_group": "I-43m", "property": "the thermal expansion, the Grüneisen parameter, and the volume and bulk modulus when warm", "method": {"name": "quasi-harmonic phonons, starting from the crystal as relaxed in r²SCAN", "program": "The DFT code; the learned potential PET-OMAD; the learned potential PET-MAD; the learned potential PET-OMat", "settings": {"functional": "r2SCAN", "axes": false}, "run_in": "r²SCAN", "in_general": "Phonons at a few wavevectors are calculated with the crystal pulled and pushed, after relaxing it in the chosen functional. Grüneisen's relation gives the expansion, at the volume of 0 K. Further anharmonicity and magnetic disorder are left out. For 50 simple crystals at 300 K, PBEsol and r²SCAN were typically 5–10% off measurement, and one time in ten a quarter off (Adachi, 2009; Corruccini and Gniewek, 1961; others). The DFT code gives the forces and stresses. Our own scripts take the compliance and the phonons by finite differences, and sum over the modes. Learned potentials, on structures that they relaxed, usually guide the choice of wavevectors and swelling."}, "structure": {"cell": {"a": 9.362}, "sites": [["Ca", "8c", 0.2499, 0.2499, 0.2499], ["Al", "12d", 0.25, 0.5, 0], ["W", "2a", 0, 0, 0], ["O", "8c", 0.1095, 0.1095, 0.1095], ["O", "24g", 0.1542, 0.1542, 0.542]], "relaxed_in": "r²SCAN", "starting_structure": "a calculated one from the Materials Project"}, "values": {"mean_linear_thermal_expansion_at_300_K_by_r²SCAN_in_10⁻⁶/K": null, "mean_linear_thermal_expansion_from_300_to_1000_K_by_r²SCAN_in_10⁻⁶/K": null, "mean_Grüneisen_parameter_at_300_K_by_r²SCAN": null, "thermal_pressure_coefficient_at_300_K_by_r²SCAN_in_MPa/K": null, "Reuss_bulk_modulus_at_300_K_by_r²SCAN_in_GPa": null, "heat_capacity_at_constant_pressure_at_300_K_by_r²SCAN_in_J/(K·mol_of_atoms)": null, "volume_at_300_K_with_vibrations_by_r²SCAN_in_Å³_per_atom": null, "mean_linear_thermal_expansion_at_300_K_in_the_full_quasi-harmonic_approximation_by_r²SCAN_in_10⁻⁶/K": null, "share_of_the_positive_part_of_the_expansion_at_300_K_that_modes_with_a_negative_Grüneisen_parameter_cancel_by_r²SCAN_in_%": null}, "notes_on_the_results": {"notes": ["Thermal expansion, quasi-harmonic to first order, in the DFT code with r²SCAN. There is no quasi-harmonic expansion, since in the learned potentials PET-OMAD, PET-MAD and PET-OMat, which relax the structure in place of DFT, the crystal has imaginary modes of 54i, 70i and 54i cm⁻¹ at rest or under a slight strain, and in DFT too a frozen phonon at q = (0, 0, 0) that moves O and Ca the furthest lowers its energy, by 2.1 meV per atom with nothing relaxed. Here q is in the reciprocal axes of the conventional cell."]}, "run_times": {"this_calculation": ["The learned potential PET-OMAD, relaxation, and quasi-harmonic phonons in supercells (27-atom unit cell): 4.0 min on 4 vCPUs (AMD EPYC).", "The learned potential PET-MAD, relaxation, and quasi-harmonic phonons in supercells (27-atom unit cell): 5.2 min on 4 vCPUs (AMD EPYC).", "The learned potential PET-OMat, relaxation, and quasi-harmonic phonons in supercells (27-atom unit cell): 4.0 min on 4 vCPUs (AMD EPYC).", "The learned potential PET-MAD, search for soft phonons and shears in small supercells, with nothing relaxed (27-atom unit cell, 3 irreducible q-points): 59 s on 4 vCPUs (AMD EPYC).", "The learned potential PET-OMat, search for soft phonons and shears in small supercells, with nothing relaxed (27-atom unit cell, 3 irreducible q-points): 64 s on 4 vCPUs (AMD EPYC).", "r²SCAN single point, 4 runs: from 8 s to 26 s (both of those: 27 atoms, 5×5×5 k-mesh) on 16 vCPUs, summing to 58 s.", "r²SCAN single point, 5 runs: from 37 s (54 atoms, 3×3×3 k-mesh) to 53 s (54 atoms, 16 k-points) on 4 vCPUs (AMD EPYC), summing to 3.7 min.", "Together these used 91 vCPU-minutes."]}}